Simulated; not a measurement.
{"formula": "Ag2Zn2TeO6", "space_group": "C2/m", "property": "lattice thermal conductivity", "of": {"temperature_K": 300}, "method": {"name": "the phonons' Boltzmann equation with three-phonon, four-phonon and isotope scattering, and wave-like tunnelling between branches, on forces from r²SCAN", "program": "The DFT code, phono3py 4.13 and FourPhonon 1.3, with our own scripts for the force constants", "known_error": "In our test of r²SCAN near 300 K on 7 crystals with such strongly damped phonons, it was typically a factor of 1.4 from the measured value, and mostly too low."}, "notes": ["The crystal is taken as perfectly ordered, and any mixing of its elements on one kind of site, as in a solid solution, would usually lower the conductivity, and greatly if their masses differ widely.", "The conductivity is a mean over directions, for the perfect lattice as it is at 0 K, whether or not that survives to this temperature.", "The force constants were fitted to the forces in 128 randomly displaced supercells, with Born charges found by perturbation theory with r²SCAN.", "The strongest bonds set the cubic forces' share, which says little of a loosely held atom.", "The carriers' medians are weighted by the heat that each mode carries, and that of the free path needn't be the product of the other two. These medians follow whichever modes still carry the heat, so more scattering can raise them.", "Branches are counted from the lowest at each wavevector.", "The phonons' mesh has 810 wavevectors, and a listed mode's share of the heat is that of all its equivalent wavevectors together. The modes nearest Γ also stand for the longer waves that the mesh misses, so their shares, and those of the lowest frequencies, depend on the mesh. The four-phonon rates are sampled at random, so the lifetime and share of a mode that is scattered mostly that way can be far off.", "Tunnelling between branches is in the conductivity, and is left out of the shares of the heat and of the medians.", "An element's sites are numbered in the order in which the structure lists them.", "Wavevectors q are in the reciprocal axes of the conventional cell.", "The values leave out spin–orbit coupling.", "The remaining notes are on the crystal's structure and ground state.", "r²SCAN puts Cu's and Ag's filled d levels too high, so such a compound's gap is typically 0.8 to 1.5 eV too narrow, and can close."], "caution": "Some of these results are doubtful; see the notes after them.", "structure": {"cell": {"a": 5.334, "b": 9.18, "c": 6.292, "beta": 96.48}, "sites": [["Ag", "4g", 0, 0.1637, 0], ["Zn", "4h", 0, 0.3376, 0.5], ["Te", "2c", 0, 0, 0.5], ["O", "4i", 0.3253, 0, 0.661], ["O", "8j", 0.1267, 0.1571, 0.3302]], "relaxed_in": "r²SCAN", "starting_structure": "a calculated one from the Alexandria database"}, "values": {"conductivity_W_per_m_K": 5.5, "conductivity_by_axis_W_per_m_K": {"a": 4.3, "b": 4.3, "c": 7.7}, "principal_conductivities_W_per_m_K": [4.3, 4.3, 8.0], "isotopically_pure_conductivity_W_per_m_K": 5.6, "conductivity_in_100_nm_grains_W_per_m_K": 3.6, "conductivity_by_axis_within_one_100_nm_grain_W_per_m_K": {"a": 3.3, "b": 3.2, "c": 4.4}, "frequency_below_which_heat_is_carried_in_100_nm_grains_cm-1": {"50%": 72, "90%": 187}, "percent_of_heat_by_the_lowest_three_branches_in_100_nm_grains": 45, "lattice_thermal_diffusivity_mm2_per_s": 2.3, "isochoric_heat_capacity_MJ_per_m3_K": 2.37, "heat_carriers": {"median_free_path_nm": 42, "median_speed_km_per_s": 3.1, "median_lifetime_ps": 16, "percent_of_heat_capacity_that_carries_half_the_heat": 0.8}, "frequency_below_which_heat_is_carried_cm-1": {"50%": 39, "90%": 158}, "percent_of_heat_by_frequency_cm-1": {"0 to 20": 16, "20 to 40": 35, "40 to 60": 11, "60 to 80": 6, "80 to 100": 7, "100 to 120": 7, "120 to 140": 5, "140 to 160": 3, "160 to 180": 2, "180 to 200": 3, "over 200": 5}, "percent_of_heat_by_branch": {"1": 35, "2": 17, "3": 10, "4": 2, "5": 5, "6": 4, "7 to 33": 26}, "modes_that_carry_the_most_heat": [{"branch": 1, "at": "q = (1/9, 0, 0)", "equivalent_wavevectors": 2, "frequency_cm-1": 11, "speed_km_per_s": 4.5, "lifetime_ps": 130, "percent_of_heat": 6.3}, {"branch": 1, "at": "q = (1/9, 1/5, 0)", "equivalent_wavevectors": 4, "frequency_cm-1": 14, "speed_km_per_s": 3.6, "lifetime_ps": 78, "percent_of_heat": 4.2}, {"branch": 2, "at": "q = (1/9, 0, −1/9)", "equivalent_wavevectors": 2, "frequency_cm-1": 26, "speed_km_per_s": 5.3, "lifetime_ps": 39, "percent_of_heat": 2.4}, {"branch": 3, "at": "q = (0, 0, 1/9)", "equivalent_wavevectors": 2, "frequency_cm-1": 34, "speed_km_per_s": 5.7, "lifetime_ps": 34, "percent_of_heat": 2.1}, {"branch": 1, "at": "q = (2/9, 1/5, −1/9)", "equivalent_wavevectors": 4, "frequency_cm-1": 25, "speed_km_per_s": 3.4, "lifetime_ps": 54, "percent_of_heat": 2.0}, {"branch": 2, "at": "q = (0, 1/5, 1/9)", "equivalent_wavevectors": 4, "frequency_cm-1": 32, "speed_km_per_s": 3.4, "lifetime_ps": 35, "percent_of_heat": 1.7}, {"branch": 1, "at": "q = (2/9, 0, −1/9)", "equivalent_wavevectors": 2, "frequency_cm-1": 23, "speed_km_per_s": 3.7, "lifetime_ps": 73, "percent_of_heat": 1.6}, {"branch": 1, "at": "q = (1/9, 1/5, −1/9)", "equivalent_wavevectors": 4, "frequency_cm-1": 25, "speed_km_per_s": 3.1, "lifetime_ps": 41, "percent_of_heat": 1.5}], "heat_capacity_weighted_anharmonic_linewidth_percent_of_frequency": 4.2, "cubic_forces_at_classical_thermal_displacements_percent_of_harmonic": 16, "four_phonon_percent_of_heat_carrying_phonons_scattering": 17, "tunnelling_percent_of_conductivity": 6}, "ground_state": {"method": "r²SCAN", "program": "dft", "energy_above_hull_meV_per_atom": 30, "magnetic_order": "none"}, "notes_on_the_results": {"notes": ["The direction of the lowest principal value lies 9° from a.", "The conductivity would be 30% higher without four-phonon scattering, and unchanged in the relaxation-time approximation.", "Our own correction for the longest sound waves, which phono3py's mesh samples poorly, gives 12% of the conductivity.", "The grains' walls are taken to scatter every phonon. The conductivity in grains includes 0.32 W/(m K) of tunnelling, which was calculated again with the walls' scattering added to the modes' widths. The values by axis within one grain include tunnelling.", "Tunnelling isn't calculated again for the mean values without four-phonon scattering and with one isotope of each element, but is held at 0.31 W/(m K).", "By the fitted force constants, the lowest optical mode at Γ is 57 cm⁻¹, moving the atoms mostly along a, with 61% of its kinetic energy on Ag, 17% on Zn and 13% on Te; and the lowest mode of the waves that double the cell, at q = (0, 0, 1/2), is 15 cm⁻¹, moving the atoms mostly along a, with 38% of its kinetic energy on Zn, 36% on Te and 26% on O (16% on O2). Under 40 cm⁻¹ the fit can be off by tens of cm⁻¹, and can hide a weak instability. A mode can be low because its atoms are heavy, so these shares needn't show which atom is held most loosely.", "At 300 K its phonons are strongly damped. Heat then also shifts their frequencies, which is left out, and can change the value by a third or more.", "In its harmonic spectrum, by frozen waves, a mode at Γ or on the zone's boundary is too soft, beside the calculation's noise, to be sure of its frequency or that it's real."]}, "run_times": {"this_property": ["Drawing of randomly displaced supercells: 2 s on 4 vCPUs (AMD EPYC).", "r²SCAN single point, 68 runs: from 6 s (44 atoms, 12 k-points) to 17 s (55 atoms, 18 k-points) on 16 vCPUs (AMD EPYC), summing to 12 min.", "r²SCAN single point, 64 runs: from 16 s (33 atoms, 12 k-points) to 31 s (33 atoms, 18 k-points) on 4 vCPUs (AMD EPYC), summing to 25 min.", "r²SCAN DFPT permittivity and Born charges with their ground state (11 atoms, 180 k-points, further k-points of its own for the field's response): 60 s on 16 vCPUs (AMD EPYC).", "phono3py and FourPhonon, phonon Boltzmann transport with three-phonon scattering and randomly sampled four-phonon processes, after a fit of force constants to given forces (11 atoms, 810 three-phonon q-points): 5.0 min on 16 vCPUs (AMD EPYC).", "Together these used 6.4 vCPU-hours."]}}